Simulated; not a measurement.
{"formula": "YPdZnGa2", "space_group": "I-4m2", "property": "optical response and colour of a metal", "method": {"name": "r²SCAN", "program": "dft", "known_error": "In our tests on 21 metals, its reflectance near 633 nm missed the measured one by 4 percentage points in the median, but by 19 to 28 in copper, TiN and AuAl₂, and in an earlier test by 38 in VN."}, "notes": ["The spectrum is that of independent particles, without local fields or spin–orbit coupling. The free electrons' damping isn't calculated, but taken as 0.1 eV. The transitions between bands are smeared by 0.1 eV, and their lifetimes, which would smooth peaks and dips, are left out.", "A reflectance is a flat surface's at normal incidence, and the colour is that of its mirror reflection in daylight. They and ε are means over polarisations. The film is free-standing and has that mean ε, and the sunlight is AM1.5G. The sphere is far smaller than the wavelength, and a value for a range is a mean over photon energy.", "The lowest plasmon is taken as the first energy at which ε₁ rises through zero with an ε₂ under 2, or under 5 if that zero is sharp. The strongest peak of energy loss can lie far higher. Over 8 eV ε₁ often grazes zero, so the plasmon can be many eV wide, and another zero could have counted. Its energy hasn't been tested against measurement."], "structure": {"cell": {"a": 4.149, "c": 10.506}, "sites": [["Y", "2a", 0, 0, 0], ["Pd", "2c", 0, 0.5, 0.25], ["Zn", "2d", 0, 0.5, 0.75], ["Ga", "4e", 0, 0, 0.3842]], "relaxed_in": "r²SCAN", "starting_structure": "a calculated one from the Alexandria database"}, "values": {"unscreened_plasma_energy_of_free_electrons_eV": 5.77, "least_unscreened_plasma_energy_over_polarisations_eV": 5.53, "polarisation_of_plasmon_and_onset": "along c", "lowest_plasmon_eV": 13.92, "interband_onset_eV": null, "reflectance_percent": {"450 nm": 39, "550 nm": 42, "633 nm": 66, "650 nm": 67}, "permittivity_at_633_nm": {"ε1": -8.4, "ε2": 8.7}, "interband_ε2": {"0.5 eV": 62, "0.75 eV": 34, "1 eV": 29, "1.25 eV": 20, "1.5 eV": 13, "2 eV": 7.5, "3 eV": 9.2, "5 eV": 9.0}, "plasmonic_quality_−ε1/ε2_at_633_nm": 0.96, "colour_CIELAB": {"L*": 74, "a*": 14, "b*": 10, "C*": 17}, "sunlight_absorbed_by_an_opaque_piece_percent": 36, "daylight_through_a_10_nm_film_percent": 48, "width_of_hyperbolic_range_eV": 0.0, "absorption_of_a_small_sphere_in_water_um2_per_um3": {"400 to 700 nm": 26, "700 to 1350 nm": 5.1}, "mean_interband_ε2_from_800_to_2500_nm": 28}, "ground_state": {"method": "r²SCAN", "program": "dft", "energy_above_hull_meV_per_atom": 36, "magnetic_order": "none"}, "notes_on_the_results": {"notes": ["The free electrons' plasma energy is 5.77 eV (5.5 across c and 6.2 along c). The plasmon is given for light polarised along c, where the crystal conducts best. That polarisation's ε₁ first rises through zero at 2.53 eV, but with an ε₂ of 6.7 that is too damped to count as a plasmon. The lowest zero that is sharp, or has little loss, is the plasmon at 13.92 eV.", "Up to 8 eV, the mean ε₂ of the transitions between bands has a local peak of 11 at 4.3 eV. For light polarised along c, the ε₂ of the transitions between bands is already over 1 at 0.3 eV, the lowest energy that is looked at, so no onset is given. A clear window, in which it stays under 1 just above the plasmon, is looked for only where the plasmon lies under 5 eV.", "At 633 nm, depending on the polarisation, it reflects 63% across c and 71% along c, a contrast of 8 points.", "Between 0.5 and 5 eV, a small sphere of it in water absorbs with its most prominent peak at 2.19 eV, where its cross-section for each volume is 35 μm² per μm³ and ε is −4.5 + 5.6i for the polarisation that absorbs most. By 5 eV that cross-section has risen further, to 59. The sphere's plasmon needs ε₁ near −3.5 and a small ε₂.", "From 2.28 eV to 2.53 eV, ε₁ is negative for one polarisation and positive for another, and that is the widest of several such stretches. But to count as hyperbolic it has to be larger in size than ε₂ in both, and no such range is 0.05 eV wide. Within that stretch it comes nearest at 2.40 eV, where ε is 1.6 + 9.3i across c and −1.4 + 6.0i along c."]}, "run_times": {"this_property": ["r²SCAN single point with independent-particle optics (5 atoms, 800 k-points, 400-point k-mesh for the optics, 73 bands, k·p interpolation between the k-points): 51 s on 4 vCPUs (AMD EPYC)."]}}